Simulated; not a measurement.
{"formula": "ScSbSe3", "space_group": "P2_1/m", "property": "point defect", "of": {"defect": "Sn on Sb's site"}, "method": {"name": "r²SCAN+rVV10 supercell at one k-point, searched from several starting structures in PBEsol, corrected for its size, and set against HSE06's band edges", "program": "VASP 6.6.1, with our DFT code for the band edges and the permittivity, and pydefect 0.10.1 for the correction", "known_error": "Twenty donors' levels were 0.15 eV from measured ones on average, but the seven deeper than 0.1 eV were 0.4 off and the worst 1.4; formation energies were 0.5 eV off for Schottky and Frenkel pairs, nearly all in halides, and a like calculation of neutral oxygen vacancies was 0.8 eV off."}, "notes": ["Charges from +1 to −1 were calculated, in a supercell of 50 atoms whose images lie 10.5 Å apart. There, at one mean-value k-point, away from Γ, VASP relaxed eight defect structures with PBEsol, and then, with r²SCAN+rVV10, the best at each charge that the defect held. A relaxation stops, often at its first step in the second functional, once it is predicted to gain under 4 meV more in the first or 8 meV in the second, and that gain is counted. One that runs out of steps may have up to 50 meV left. The size correction (after Kumagai and Oba) uses a static permittivity of 8 to 26 by axis.", "Only the nearest neighbours are listed, so longer bonds may be left out.", "The remaining notes are on the crystal's structure and ground state.", "Without spin–orbit coupling, a narrow gap in r²SCAN+rVV10 of a compound of Sb, Te, Hg or Tl can be too wide as well as too narrow."], "caution": "Some of these results are doubtful; see the notes after them.", "values": {"host_band_gap_eV": 1.13, "stable_charges": [0, -1], "transition_levels": [{"charges": "0/-1", "above_valence_band_eV": 0.03, "below_conduction_band_eV": 1.1, "kind": "shallow acceptor"}], "formation_energy_with_fermi_level_at_valence_band_top_eV": {"0": 0.35, "-1": 0.38}, "formation_energy_with_fermi_level_in_mid_gap_eV": -0.18, "growth_for_these_energies": {"favours_the_defect": "most", "chemical_potentials_from_elements_at_0_K_eV": {"Sn": -0.58, "Sb": -0.16}, "in_equilibrium_with": ["the phases into which the crystal would decompose, in its place", "solid Sb₂Se₃ from the Materials Project", "solid SnSe₂ from the Materials Project", "solid SnSe from the Materials Project"]}}, "structure": {"cell": {"a": 7.007, "b": 3.888, "c": 9.657, "beta": 89.94}, "sites": [["Sc", "2e", 0.0688, 0.25, 0.326], ["Sb", "2e", 0.4195, 0.25, 0.7017], ["Se", "2e", 0.0876, 0.25, 0.8323], ["Se", "2e", 0.397, 0.25, 0.1587], ["Se", "2e", 0.7772, 0.25, 0.5095]], "relaxed_in": "r²SCAN+rVV10", "starting_structure": "a calculated one from the Alexandria database"}, "ground_state": {"method": "r²SCAN+rVV10", "program": "our DFT code", "energy_above_hull_meV_per_atom": 27, "magnetic_order": "none"}, "notes_on_the_results": {"notes": ["Aligned by the mean electrostatic potential, HSE06's valence-band top lies 0.10 eV below r²SCAN+rVV10's, and its conduction-band bottom 0.26 eV above r²SCAN+rVV10's, whose gap is 0.78 eV with the supercell's settings. These values leave out spin–orbit coupling, which narrows the ground state's gap by 0.04 eV. Unless it is said below, a deep level stays put while those edges move, so its depth changes by that edge's shift.", "The level (0/−1) is shallow: no deeper state of its hole was found by a search that began in PBEsol, and a hydrogen-like model with a calculated band mass of 0.59 free-electron masses binds it by roughly 0.028 eV.", "At a charge of −1, it has 6 Se at 2.78 to 3.16 Å, where Sb had 6 Se at 2.64 to 3.14 Å.", "These energies put the crystal 27 meV per atom above its competing phases of other formulas, which is within the functional's error, so it is taken as level with them, which narrows the chemical potentials' range or fixes them.", "With the Fermi level at the valence-band top, the formation energy is 0.56 eV at a charge of +1. By these runs that charge is never stable, and in a larger cell the defect may not keep it.", "With the Fermi level less than 0.75 eV below the conduction-band bottom its energy is below zero, so it would form until it had pushed the Fermi level back."]}, "run_times": {"this_property": ["Our DFT code, r²SCAN single point, 2 runs (10 atoms): 7 s (36 k-points) and 13 s (144 k-points) on 4 vCPUs (AMD EPYC).", "Our DFT code, r²SCAN single point with band energies (10 atoms, 96 k-points, bands at 139 k-points): 12 s on 16 vCPUs (AMD EPYC).", "Our DFT code, r²SCAN single point with band energies, 2 runs (10 atoms): 13 s (72 k-points, bands at 4 k-points) and 18 s (96 k-points, bands at 40 k-points) on 4 vCPUs (AMD EPYC).", "Our DFT code, HSE06 single point with band energies (10 atoms, 72 k-points, bands at 2 k-points): 2.9 min on 16 vCPUs (AMD EPYC).", "Our DFT code, r²SCAN DFPT Γ-point phonons, permittivity and Born charges with their ground state (10 atoms, 96 k-points, further k-points of its own for the field's response): 82 s on 16 vCPUs (AMD EPYC).", "pydefect, finite-size charge corrections, 8 runs: 2 to 3 s each on 4 vCPUs, summing to 19 s.", "Its runs, timed or not, include those on the perfect crystal, and any on an element, but not those behind its hull of competing phases."]}}